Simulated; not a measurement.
{"formula": "EuGdCuO4", "space_group": "I4mm", "property": "band gap", "method": {"name": "HSE06, without phonons or spin–orbit coupling", "program": "dft", "known_error": "In our tests on 44 magnetic insulators of 3d metals, HSE06 missed the measured gap, mostly an edge of absorption, by 0.7 eV on average, and was usually too wide."}, "notes": ["Whether the gap is direct is judged in the zone of the magnetic cell, which is twice as large as the crystal's primitive cell and folds its bands.", "HSE06 can hold up moments and open a false gap in a compound of more than divalent copper that is really a metal.", "HSE06 with spin–orbit coupling isn't set up here for magnets.", "Spin–orbit coupling, which is left out, splits a partly filled f shell, and may change this gap markedly.", "The remaining notes are on the crystal's structure and ground state.", "r²SCAN puts Eu's filled 4f levels too high, which narrows the gap of a compound of divalent Eu or closes it, and its volume can be 5% too small. It also binds trivalent Eu too weakly, by about 0.6 eV for each Eu atom beyond its usual error, in our test against measurement. r²SCAN binds monovalent Cu in oxides too weakly against divalent Cu and the metal, by about 0.1 eV for each Cu atom in our test against measurement. So it makes Cu₂O unstable against CuO and Cu, though the real one is stable.", "r²SCAN can choose the wrong magnetic order, or give one to a crystal that really has none."], "caution": "The crystal's structure or ground state is in some doubt; see the notes after the results.", "values": {"band_gap_eV": 2.49, "gap_type": "indirect", "least_direct_gap_eV": 2.98, "band_gap_with_spin_orbit_eV": null}, "structure": {"cell": {"a": 3.883, "c": 11.899}, "sites": [["Eu", "2a", 0, 0, 0], ["Gd", "2a", 0, 0, 0.2986], ["Cu", "2a", 0, 0, 0.6481], ["O", "4b", 0, 0.5, 0.1471], ["O", "4b", 0, 0.5, 0.3965]], "relaxed_in": "r²SCAN", "starting_structure": "a calculated one, made by putting other elements into a structure from the Materials Project or the Crystallography Open Database and relaxing it with the learned potential PET-OMat"}, "ground_state": {"method": "r²SCAN", "program": "dft", "energy_above_hull_meV_per_atom": 1, "band_gap_eV": 0.28, "magnetic_order": "antiferromagnetic"}, "notes_on_the_results": {"notes": ["The remaining notes are on the crystal's structure and ground state.", "Its Eu has a moment of about 6 μB, which marks it as trivalent, or nearly so. The real trivalent ion has no moment in its ground state, since its orbital moment, which is left out here, cancels its spin. r²SCAN also puts its one empty majority-spin 4f level at or just above the Fermi level, which closes any real gap or makes it far too narrow."]}, "run_times": {"this_property": ["HSE06 single point with band energies (14 atoms, 36 k-points, bands at 7 k-points, spin-polarised): 56 s on 16 vCPUs (Intel Xeon)."]}}